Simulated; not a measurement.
{"formula": "NH4C2HO4", "space_group": "P2_1/c", "property": "band gap under pressure", "method": {"name": "r²SCAN+rVV10, from cells of slightly less and more volume with the shape and atoms relaxed, at 0 K", "program": "dft", "known_error": "In our tests of r²SCAN on nine mostly stiff crystals without moments, the gap's dE/d ln V was on average 1.0 eV from the measured one and its dE/dP 7 meV per GPa, though a soft crystal's error per GPa can be many times that."}, "notes": ["Its molecules, chains or layers are only weakly bound to one another, so the modulus, and any slope per GPa, is rough.", "The remaining notes are on the crystal's structure and ground state.", "In a crystal of molecules, the gap in r²SCAN+rVV10 was typically 35 to 45% narrower than by G₀W₀ in our tests."], "caution": "Some of these results are doubtful; see the notes after them.", "structure": {"cell": {"a": 4.383, "b": 13.51, "c": 7.095, "beta": 98.55}, "sites": [["C", "4e", 0.1011, 0.1748, 0.3873], ["C", "4e", 0.1758, 0.6593, 0.2732], ["H", "4e", 0.0904, 0.5214, 0.751], ["H", "4e", 0.2301, 0.6399, 0.7612], ["H", "4e", 0.2872, 0.5641, 0.5821], ["H", "4e", 0.3859, 0.2304, 0.0113], ["H", "4e", 0.5318, 0.0445, 0.6957], ["O", "4e", 0.191, 0.2328, 0.9114], ["O", "4e", 0.2327, 0.5719, 0.3233], ["O", "4e", 0.2202, 0.1043, 0.4764], ["O", "4e", 0.3175, 0.7353, 0.3409], ["N", "4e", 0.2674, 0.5673, 0.7251]], "relaxed_in": "r²SCAN+rVV10", "starting_structure": "a calculated one from the Materials Project"}, "values": {"gap_slope_with_pressure_meV_per_GPa": -69.9, "gap_slope_with_log_volume_eV": 1.32, "least_direct_gap_slope_with_log_volume_eV": 0.98, "hydrostatic_bulk_modulus_GPa": 18.9}, "ground_state": {"method": "r²SCAN+rVV10", "program": "dft", "energy_above_hull_meV_per_atom": 65, "band_gap_eV": 3.47, "magnetic_order": "none"}, "notes_on_the_results": {"notes": ["With 2% less and more volume (steps of 0.02 in ln V), and the shape and atoms relaxed, the pressure changes by +0.41 and −0.35 GPa, which is a bulk modulus of 18.9 GPa. Each 1% of volume changes a by 0.02%, b by 0.16% and c by 0.91%, and the angles too.", "The r²SCAN+rVV10 gap changes by −26 meV when squeezed and by +26 meV when stretched, so dE/d ln V is 1.32 eV and dE/dP is −69.9 meV per GPa.", "The least direct gap changes by −20 meV when squeezed and by +19 meV when stretched, so its dE/d ln V is 0.98 eV and its dE/dP is −52.0 meV per GPa.", "A slope of under 1 eV in the volume is within the method's error, so even its sign is unsure."]}, "run_times": {"this_property": ["r²SCAN+rVV10 relaxation in a fixed cell, 9 runs (48 atoms, 108 k-points): from 28 s (1 step) to 90 s (9 steps) on 16 vCPUs (Intel Xeon), summing to 8.0 min.", "r²SCAN+rVV10 single point with band energies, 3 runs (48 atoms, 24 k-points, bands at 35 k-points): 15 to 18 s each on 16 vCPUs (Intel Xeon), summing to 49 s.", "Together these used 2.3 vCPU-hours."]}}